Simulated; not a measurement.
{"formula": "HfZrO4", "space_group": "I4_1md", "property": "second-order optical susceptibility", "method": {"name": "r²SCAN perturbation theory to third order, for the electrons at low frequency with the ions held", "program": "The DFT code, with our own scripts for the figures over directions", "known_error": "In our tests on 17 crystals with gaps over 1.5 eV in r²SCAN, a main entry was typically 15% from the one measured with infrared light and at worst 3 times it, in NaNO₂, and small entries were far rougher."}, "notes": ["The response has local fields but no excitons, and keeps r²SCAN's own gap, which is about 4.3 eV on its k-mesh, though a mesh can miss the band edges.", "d is half of χ⁽²⁾, in Voigt's notation with x, y and z along a, b and c. Symmetry, and Kleinman's at low frequency, gives the entries that aren't listed, and all change sign in the inverted crystal.", "A powder's d is Kurtz and Perry's root mean square over orientations, which ignores phase matching. The largest d is a size, without its sign.", "Miller's ratio is the powder's d over the cube of the mean linear susceptibility.", "The values leave out spin–orbit coupling.", "The remaining notes are on the crystal's structure and ground state.", "The gap in r²SCAN is typically 20 to 30% too narrow, by our tests."], "values": {"powder_d_pm_per_V": 0.05, "largest_d_with_pump_and_harmonic_polarised_alike_pm_per_V": 0.07, "light_polarised_for_that_d": "at θ = 37° from z, at any φ", "d_pm_per_V": {"d33": 0.06, "d31": 0.04}, "refractive_indices_for_light_polarised": {"across c": 2.083, "along c": 2.21}, "miller_ratio_pm_per_V": 0.001}, "structure": {"cell": {"a": 6.863, "c": 6.478}, "sites": [["Hf", "4a", 0, 0, 0], ["Zr", "4a", 0, 0, 0.5], ["O", "8b", 0, 0.1942, 0.7518], ["O", "8b", 0, 0.195, 0.2479]], "relaxed_in": "r²SCAN", "starting_structure": "a calculated one from the Alexandria database"}, "ground_state": {"method": "r²SCAN", "program": "dft", "energy_above_hull_meV_per_atom": 52, "magnetic_order": "none"}, "notes_on_the_results": {"notes": ["The remaining notes are on the crystal's structure and ground state.", "Another structure of this formula, one from the Materials Project in space group I4_1md too but with its atoms arranged differently, lies 14 meV per atom below the crystal."]}, "run_times": {"this_property": ["r²SCAN DFPT Raman tensors and χ⁽²⁾ with their ground state (12 atoms, 3×3×3 k-mesh, 4×4×4 k-mesh for the density and further k-points of its own for the field's response): 42 s on 16 vCPUs (AMD EPYC)."]}}